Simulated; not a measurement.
{"formula": "NiRhCu4", "space_group": "P4/mmm", "property": "optical response and colour of a metal", "method": {"name": "r²SCAN", "program": "dft", "known_error": "In our tests on 21 metals, its reflectance near 633 nm missed the measured one by 4 percentage points in the median, but by 19 to 28 in copper, TiN and AuAl₂, and in an earlier test by 38 in VN."}, "notes": ["The spectrum is that of independent particles, without local fields or spin–orbit coupling. The free electrons' damping isn't calculated, but taken as 0.1 eV. The transitions between bands are smeared by 0.1 eV, and their lifetimes, which would smooth peaks and dips, are left out.", "A reflectance is a flat surface's at normal incidence, and the colour is that of its mirror reflection in daylight. They and ε are means over polarisations. The film is free-standing and has that mean ε, and the sunlight is AM1.5G. The sphere is far smaller than the wavelength, and a value for a range is a mean over photon energy.", "r²SCAN puts the filled d bands of Cu too high, so any transitions from them begin too low, in a true metal by some tenths of an eV. These are the figures of the magnetic order that is given, and can change much with that order. The plasma energy and colour can be far off if the moments are false.", "The lowest plasmon is taken as the first energy at which ε₁ rises through zero with an ε₂ under 2, or under 5 if that zero is sharp.", "The remaining notes are on the crystal's structure and ground state.", "r²SCAN can give a metal moments that are too large, or that the real one lacks, and can choose the wrong order."], "caution": "The crystal's structure or ground state is in some doubt; see the notes after the results.", "values": {"unscreened_plasma_energy_of_free_electrons_eV": 6.05, "least_unscreened_plasma_energy_over_polarisations_eV": 5.24, "polarisation_of_plasmon_and_onset": "across c", "lowest_plasmon_eV": null, "interband_onset_eV": null, "reflectance_percent": {"450 nm": 58, "550 nm": 63, "633 nm": 66, "650 nm": 67}, "permittivity_at_633_nm": {"ε1": -11, "ε2": 19}, "interband_ε2": {"0.5 eV": 93, "0.75 eV": 49, "1 eV": 37, "1.25 eV": 30, "1.5 eV": 27, "2 eV": 18, "3 eV": 11, "5 eV": 5.7}, "plasmonic_quality_−ε1/ε2_at_633_nm": 0.59, "colour_CIELAB": {"L*": 84, "a*": 0, "b*": 5, "C*": 5}, "sunlight_absorbed_by_an_opaque_piece_percent": 30, "daylight_through_a_10_nm_film_percent": 24, "width_of_hyperbolic_range_eV": 0.0, "absorption_of_a_small_sphere_in_water_um2_per_um3": {"400 to 700 nm": 17, "700 to 1350 nm": 3.8}, "mean_interband_ε2_from_800_to_2500_nm": 42}, "structure": {"cell": {"a": 2.58, "c": 10.585}, "sites": [["Ni", "1a", 0, 0, 0], ["Rh", "1d", 0.5, 0.5, 0.5], ["Cu", "2g", 0, 0, 0.3206], ["Cu", "2h", 0.5, 0.5, 0.1568]], "relaxed_in": "r²SCAN", "starting_structure": "a calculated one from the Alexandria database"}, "ground_state": {"method": "r²SCAN", "program": "dft", "energy_above_hull_meV_per_atom": 58, "magnetic_order": "ferromagnetic", "kind_of_order_is_decided_in_this_method": false}, "notes_on_the_results": {"notes": ["The free electrons' plasma energy is 6.05 eV (6.4 across c and 5.2 along c). The plasmon is given for light polarised across c, where the crystal conducts best. That polarisation's ε₁ first rises through zero at 9.26 eV, but with an ε₂ of 2.4 that is too damped to count as a plasmon. With such a loss a zero counts only if its width is under a fifth of its energy, and this one's width is more than that energy. That polarisation has no plasmon up to 24 eV.", "Up to 8 eV, the mean ε₂ of the transitions between bands has a local peak of 7.0 at 5.4 eV. For light polarised across c, the ε₂ of the transitions between bands is already over 1 at 0.3 eV, the lowest energy that is looked at, so no onset is given.", "At 633 nm, depending on the polarisation, it reflects 68% across c and 64% along c, a contrast of 4 points.", "Between 0.5 and 5 eV, a small sphere of it in water absorbs with its most prominent peak at 4.57 eV, where its cross-section for each volume is 86 μm² per μm³ and ε is −2.3 + 5.2i for the polarisation that absorbs most. The sphere's plasmon needs ε₁ near −3.5 and a small ε₂.", "The remaining notes are on the crystal's structure and ground state.", "The magnetic order is undecided, since the lowest states are too close to rank with confidence.", "The ground state leaves out spin–orbit coupling, which is strong on Rh, and can change or remove the moments, and with them the order and any gap."]}, "run_times": {"this_property": ["r²SCAN single point with independent-particle optics (6 atoms, 1,568 k-points, 784-point k-mesh for the optics, 93 bands, k·p interpolation between the k-points, spin-polarised): 3.3 min on 4 vCPUs (AMD EPYC)."]}}